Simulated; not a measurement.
{"formula": "Sr2GaAlSe5", "space_group": "Cmc2_1", "property": "point defect", "of": {"defect": "Ga on Al's site"}, "method": {"name": "HSE06 supercell at one k-point, with the atoms held where r²SCAN+rVV10 left them after a search in PBEsol, and corrected for its size", "program": "VASP 6.6.1, with our DFT code for the band gap and the permittivities, and pydefect 0.10.1 for the correction", "known_error": "This sort of defect wasn't checked systematically, but donors' levels deeper than 0.1 eV were 0.3 eV from measured ones on average, and anion vacancies' 0.5 eV; it binds localised holes less deeply than our study in r²SCAN, by up to 2 eV in the widest gaps."}, "notes": ["Charges from +2 to −2 were calculated, in a supercell of 54 atoms whose images lie 11.0 Å apart. There, at one mean-value k-point, away from Γ, VASP relaxed 18 defect structures with PBEsol, and then, with r²SCAN+rVV10, the best at each charge that the defect held. A relaxation stops, often at its first step in the second functional, once it is predicted to gain under 4 meV more in the first or 8 meV in the second, and that gain is counted. One that runs out of steps may have up to 50 meV left. The size correction (after Kumagai and Oba) uses a static permittivity of 12.5 to 16.3 by axis.", "An electron that might trap itself beside it wasn't sought. Only the nearest neighbours are listed, so longer bonds may be left out.", "The remaining notes are on the crystal's structure and ground state.", "The gap in r²SCAN+rVV10 is typically 20 to 30% too narrow, by our tests."], "caution": "Some of these results are doubtful; see the notes after them.", "values": {"host_band_gap_eV": 2.27, "stable_charges": [1, 0, -1], "transition_levels": [{"charges": "+1/0", "above_valence_band_eV": 0.08, "below_conduction_band_eV": 2.19}, {"charges": "0/-1", "above_valence_band_eV": 2.01, "below_conduction_band_eV": 0.26}]}, "structure": {"cell": {"a": 3.889, "b": 18.713, "c": 12.404}, "sites": [["Sr", "4a", 0, 0.1156, 0], ["Sr", "4a", 0, 0.1231, 0.3794], ["Ga", "4a", 0, 0.4371, 0.2329], ["Al", "4a", 0, 0.2265, 0.6575], ["Se", "4a", 0, 0.0429, 0.6222], ["Se", "4a", 0, 0.2835, 0.0216], ["Se", "4a", 0, 0.3114, 0.2926], ["Se", "4a", 0, 0.3525, 0.687], ["Se", "4a", 0, 0.4956, 0.4007]], "relaxed_in": "r²SCAN+rVV10", "starting_structure": "a calculated one from the Alexandria database"}, "ground_state": {"method": "r²SCAN+rVV10", "program": "our DFT code", "energy_above_hull_meV_per_atom": 67, "magnetic_order": "none"}, "notes_on_the_results": {"notes": ["VASP then ran HSE06 on four of the defect's structures and on the perfect cell, with the atoms held. Those are the states that were stable in r²SCAN or might become so, and the hybrid hasn't tested any other charge. The valence-band top is the perfect cell's highest level, moved by r²SCAN's step from its k-point to the true top, and the gap of 2.3 eV is HSE06's by our DFT code.", "As the Fermi level rises through the gap, the defect's charge goes from +1 to 0, then −1. (+1/0) lies 0.08 eV above the valence-band top and 2.19 eV below the conduction-band bottom. (0/−1) lies 2.01 eV above the valence-band top and 0.26 eV below the conduction-band bottom.", "Counting from the valence-band top, the study from r²SCAN+rVV10's energies, in the same gap, has (+1/0) at 0.23 eV; (0/−1) at 1.96 eV. That study's energy at a charge of +1 isn't plain r²SCAN's, whose self-interaction tends to spread a carrier. The trapped hole's energy is taken from its orbital, as calculated in the same structure without that carrier.", "At a charge of 0, it has 5 Se at 2.39 to 2.71 Å, where Al had 5 Se at 2.39 to 2.66 Å. At a charge of −1, with one unpaired electron and 48% of the atoms' spin on one Ga, it has 5 Se at 2.49 to 2.88 Å, where Al had 5 Se at 2.39 to 2.66 Å. At a charge of +1, with one unpaired electron and 80% of the atoms' spin on two Se, it has 4 Se at 2.36 to 2.53 Å, where Al had 5 Se at 2.39 to 2.66 Å (of which 1 Se is now 3.34 Å away), and lies 0.6 Å off the site.", "The level (+1/0) lies so near the valence-band top that the charge +1 may not be stable."]}, "run_times": {"this_property": ["Our DFT code, r²SCAN single point, 2 runs (18 atoms): 13 s (20 k-points) and 39 s (80 k-points) on 4 vCPUs (AMD EPYC).", "Our DFT code, r²SCAN single point with band energies (18 atoms, 20 k-points, bands at 48 k-points): 17 s on 16 vCPUs (AMD EPYC).", "Our DFT code, r²SCAN single point with band energies, 2 runs (18 atoms): 20 s (20 k-points, bands at 8 k-points) and 31 s (81 k-points, bands at 4 k-points) on 4 vCPUs (AMD EPYC).", "Our DFT code, HSE06 single point with band energies (18 atoms, 20 k-points, bands at 1 k-point): 3.3 min on 16 vCPUs (AMD EPYC).", "Our DFT code, r²SCAN DFPT Γ-point phonons, permittivity and Born charges with their ground state (18 atoms, 40 k-points, further k-points of its own for the field's response): 2.8 min on 16 vCPUs (AMD EPYC).", "pydefect, finite-size charge corrections, 26 runs: 2 to 6 s each on 4 vCPUs, summing to 79 s.", "Its runs, timed or not, include those on the perfect crystal, and the semilocal search for the defect's structures."]}}